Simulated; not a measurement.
{"material": "amorphous Nb₀.₉B₀.₁O₂.₄ on 4H-SiC", "family": "amorphous insulators on GaN and silicon carbide", "design": {"channel": "4H-SiC", "host": "Nb", "guest": "B", "share": 0.1, "nitrogen": 0}, "what": "one periodic stack of amorphous Nb₀.₉B₀.₁O₂.₄ and 4H-SiC(0001), with two interfaces", "formula": "Nb25B3C120H24O79Si120", "method": "Quenched from the melt with the learned potential PET-MAD, and partly relaxed in r²SCAN with the channel's inner planes held. The barriers use this stack's line-up, HSE06 edges for the channel, and dielectric-dependent PBE0 edges for the vibrating glass. The channel is two mirrored halves, whose backs are capped with hydrogen and face each other across a gap.", "check_against_measurements": {"summary": "Barriers for holes were compared with 18 photoemission values from three groups, mostly of simple oxides on GaN. A change of insulator within one group's values was 0.63 eV off, against 1.03 eV for predicting no change, but among the metal oxides alone it was hardly better than predicting no change. Barriers for electrons failed the same check (1.6 eV off, no better than no change), and oxynitrides, the interface's own dipole and the other properties are unchecked.", "properties": {"barrier for holes": {"bar": "missed, with an error in a change of 0.63 eV, where 0.5 was allowed and predicting no change gives 1.03", "least_change_taken_as_resolved": "0.65 eV"}}, "failed": {"barrier for electrons": "an error in a change of 1.63 eV, against a bar of 0.50 and 1.60 for predicting no change"}}, "known_limit": "Against 12 measured cases on GaN and SiC, ten of this method's conduction edges were within about 0.8 eV, as often high as low. MgO's was about 3 eV too low, and that of an oxide of Al and Ti 1.5 eV too high. So a change in the barrier for electrons between insulators was no better than predicting none.", "caveats": ["By our own rule, a cell is partly crystallised if its cations' strongest Bragg peak is over half a perfect crystal's. Glassy ones have 0.15 to 0.4 of it, and some lie between.", "The hybrid's gaps of these glasses can miss those of real films by about 2 eV either way. Silica's is 9.9 eV against a measured 8.9 (Afanas'ev and Stesmans, 2000), and MgO's barriers on GaN are 2.3 eV for holes and 0.1 for electrons, against a measured 1.2 and 2.8 (Supardan and colleagues, 2019)."], "quench_ps": 13.8, "partly_crystallised": false, "strongest_bragg_peak_of_the_cations": 0.395, "barriers_ev": {"electrons": -0.479, "holes": 2.673}, "r2scan_gap_at_one_k_point_ev": 1.196, "largest_force_left_ev_angstrom": 0.898, "structure_from_learned_potential": {"lattice_angstrom": [[9.228, 5.328, 0.0], [-9.228, 5.328, 0.0], [0.0, 0.0, 49.563]], "sites_fractional": [["Si", 0.003, 0.5026, 0.5522], ["Si", 0.1669, 0.8383, 0.5524], ["Si", 0.0002, 0.0017, 0.553], ["Si", 0.1659, 0.3368, 0.5537], ["Si", 0.334, 0.6703, 0.553], ["Si", 0.3331, 0.1678, 0.5535], ["Si", 0.5019, 0.5054, 0.554], ["Si", 0.6632, 0.8342, 0.5531], ["Si", 0.5012, 0.0067, 0.5527], ["Si", 0.6677, 0.3372, 0.5526], ["Si", 0.8314, 0.6672, 0.5522], ["Si", 0.8369, 0.1689, 0.5525], ["C", 0.1685, 0.6712, 0.5404], ["C", 0.334, 0.0034, 0.5398], ["C", 0.1671, 0.1697, 0.5409], ["C", 0.334, 0.5025, 0.541], ["C", 0.4991, 0.8375, 0.5406], ["C", 0.4995, 0.3364, 0.5409], ["C", 0.6658, 0.6694, 0.54], ["C", 0.8324, 0.9994, 0.5406], ["C", 0.6698, 0.171, 0.5405], ["C", 0.8348, 0.5017, 0.5402], ["C", 0.9987, 0.8349, 0.5403], ["C", 0.0013, 0.3356, 0.5396], ["Si", 0.1673, 0.6676, 0.5022], ["Si", 0.3334, 0.0006, 0.502], ["Si", 0.1669, 0.1674, 0.5025], ["Si", 0.3334, 0.5001, 0.5026], ["Si", 0.4995, 0.8339, 0.5023], ["Si", 0.4995, 0.3339, 0.5025], ["Si", 0.6662, 0.6671, 0.5021], ["Si", 0.8331, 0.9995, 0.5023], ["Si", 0.6674, 0.1676, 0.5022], ["Si", 0.8335, 0.4999, 0.5021], ["Si", 0.9996, 0.8337, 0.5022], ["Si", 0.0003, 0.3336, 0.502], ["C", 0.1667, 0.5, 0.4895], ["C", 0.3333, 0.8333, 0.4895], ["C", 0.1667, 1.0, 0.4895], ["C", 0.3333, 0.3333, 0.4895], ["C", 0.5, 0.6667, 0.4895], ["C", 0.5, 0.1667, 0.4895], ["C", 0.6667, 0.5, 0.4895], ["C", 0.8333, 0.8333, 0.4895], ["C", 0.6667, 1.0, 0.4895], ["C", 0.8333, 0.3333, 0.4895], ["C", 0.0, 0.6667, 0.4895], ["C", 0.0, 0.1667, 0.4895], ["Si", 0.1667, 0.5, 0.4513], ["Si", 0.3333, 0.8333, 0.4513], ["Si", 0.1667, 1.0, 0.4513], ["Si", 0.3333, 0.3333, 0.4513], ["Si", 0.5, 0.6667, 0.4513], ["Si", 0.5, 0.1667, 0.4513], ["Si", 0.6667, 0.5, 0.4513], ["Si", 0.8333, 0.8333, 0.4513], ["Si", 0.6667, 1.0, 0.4513], ["Si", 0.8333, 0.3333, 0.4513], ["Si", 0.0, 0.6667, 0.4513], ["Si", 0.0, 0.1667, 0.4513], ["C", 0.1667, 0.6667, 0.4386], ["C", 0.3333, 0.0, 0.4386], ["C", 0.1667, 0.1667, 0.4386], ["C", 0.3333, 0.5, 0.4386], ["C", 0.5, 0.8333, 0.4386], ["C", 0.5, 0.3333, 0.4386], ["C", 0.6667, 0.6667, 0.4386], ["C", 0.8333, 0.0, 0.4386], ["C", 0.6667, 0.1667, 0.4386], ["C", 0.8333, 0.5, 0.4386], ["C", 0.0, 0.8333, 0.4386], ["C", 0.0, 0.3333, 0.4386], ["Si", 0.1667, 0.6667, 0.4005], ["Si", 0.3333, 0.0, 0.4005], ["Si", 0.1667, 0.1667, 0.4005], ["Si", 0.3333, 0.5, 0.4005], ["Si", 0.5, 0.8333, 0.4005], ["Si", 0.5, 0.3333, 0.4005], ["Si", 0.6667, 0.6667, 0.4005], ["Si", 0.8333, 0.0, 0.4005], ["Si", 0.6667, 0.1667, 0.4005], ["Si", 0.8333, 0.5, 0.4005], ["Si", 0.0, 0.8333, 0.4005], ["Si", 0.0, 0.3333, 0.4005], ["C", 1.0, 0.5, 0.3879], ["C", 0.1667, 0.8333, 0.3879], ["C", 0.0, 0.0, 0.3879], ["C", 0.1667, 0.3333, 0.3879], ["C", 0.3333, 0.6667, 0.3879], ["C", 0.3333, 0.1667, 0.3879], ["C", 0.5, 0.5, 0.3879], ["C", 0.6667, 0.8333, 0.3879], ["C", 0.5, 1.0, 0.3879], ["C", 0.6667, 0.3333, 0.3879], ["C", 0.8333, 0.6667, 0.3879], ["C", 0.8333, 0.1667, 0.3879], ["Si", 1.0, 0.5, 0.3497], ["Si", 0.1667, 0.8333, 0.3497], ["Si", 0.0, 0.0, 0.3497], ["Si", 0.1667, 0.3333, 0.3497], ["Si", 0.3333, 0.6667, 0.3497], ["Si", 0.3333, 0.1667, 0.3497], ["Si", 0.5, 0.5, 0.3497], ["Si", 0.6667, 0.8333, 0.3497], ["Si", 0.5, 1.0, 0.3497], ["Si", 0.6667, 0.3333, 0.3497], ["Si", 0.8333, 0.6667, 0.3497], ["Si", 0.8333, 0.1667, 0.3497], ["C", 0.1667, 0.6667, 0.337], ["C", 0.3333, 0.0, 0.337], ["C", 0.1667, 0.1667, 0.337], ["C", 0.3333, 0.5, 0.337], ["C", 0.5, 0.8333, 0.337], ["C", 0.5, 0.3333, 0.337], ["C", 0.6667, 0.6667, 0.337], ["C", 0.8333, 0.0, 0.337], ["C", 0.6667, 0.1667, 0.337], ["C", 0.8333, 0.5, 0.337], ["C", 0.0, 0.8333, 0.337], ["C", 0.0, 0.3333, 0.337], ["H", 0.1667, 0.6667, 0.3154], ["H", 0.3333, 0.0, 0.3154], ["H", 0.1667, 0.1667, 0.3154], ["H", 0.3333, 0.5, 0.3154], ["H", 0.5, 0.8333, 0.3154], ["H", 0.5, 0.3333, 0.3154], ["H", 0.6667, 0.6667, 0.3154], ["H", 0.8333, 0.0, 0.3154], ["H", 0.6667, 0.1667, 0.3154], ["H", 0.8333, 0.5, 0.3154], ["H", 0.0, 0.8333, 0.3154], ["H", 0.0, 0.3333, 0.3154], ["Si", 0.0013, 0.4986, 0.9961], ["Si", 0.1694, 0.8405, 0.9989], ["Si", 0.9996, 0.0031, 0.0006], ["Si", 0.1712, 0.3368, 0.9993], ["Si", 0.341, 0.6729, 0.9988], ["Si", 0.3337, 0.1698, 0.9993], ["Si", 0.5006, 0.5031, 0.001], ["Si", 0.6674, 0.8346, 0.0015], ["Si", 0.5026, 0.0045, 0.0009], ["Si", 0.6684, 0.3384, 0.9989], ["Si", 0.8327, 0.6673, 0.0007], ["Si", 0.8277, 0.1667, 0.9973], ["C", 0.1679, 0.6691, 0.0096], ["C", 0.3341, 0.0036, 0.0126], ["C", 0.1674, 0.1687, 0.0128], ["C", 0.3344, 0.504, 0.0129], ["C", 0.5018, 0.8371, 0.0135], ["C", 0.5001, 0.335, 0.0124], ["C", 0.667, 0.6675, 0.0138], ["C", 0.834, 0.0035, 0.0122], ["C", 0.6677, 0.172, 0.0127], ["C", 0.8379, 0.5016, 0.0119], ["C", 0.0009, 0.8359, 0.0124], ["C", 0.0003, 0.3336, 0.0105], ["Si", 0.1664, 0.6666, 0.0495], ["Si", 0.3333, 0.0007, 0.0506], ["Si", 0.1669, 0.1672, 0.0507], ["Si", 0.3334, 0.5008, 0.0507], ["Si", 0.5, 0.8337, 0.051], ["Si", 0.5, 0.3331, 0.0505], ["Si", 0.6665, 0.6665, 0.0512], ["Si", 0.8336, 0.0013, 0.0505], ["Si", 0.6673, 0.1681, 0.0505], ["Si", 0.8347, 0.4997, 0.0502], ["Si", 0.0003, 0.8337, 0.0506], ["Si", 0.9996, 0.3335, 0.0495], ["C", 0.1667, 0.5, 0.0634], ["C", 0.3333, 0.8333, 0.0634], ["C", 0.1667, 1.0, 0.0634], ["C", 0.3333, 0.3333, 0.0634], ["C", 0.5, 0.6667, 0.0634], ["C", 0.5, 0.1667, 0.0634], ["C", 0.6667, 0.5, 0.0634], ["C", 0.8333, 0.8333, 0.0634], ["C", 0.6667, 1.0, 0.0634], ["C", 0.8333, 0.3333, 0.0634], ["C", 0.0, 0.6667, 0.0634], ["C", 0.0, 0.1667, 0.0634], ["Si", 0.1667, 0.5, 0.1016], ["Si", 0.3333, 0.8333, 0.1016], ["Si", 0.1667, 1.0, 0.1016], ["Si", 0.3333, 0.3333, 0.1016], ["Si", 0.5, 0.6667, 0.1016], ["Si", 0.5, 0.1667, 0.1016], ["Si", 0.6667, 0.5, 0.1016], ["Si", 0.8333, 0.8333, 0.1016], ["Si", 0.6667, 1.0, 0.1016], ["Si", 0.8333, 0.3333, 0.1016], ["Si", 0.0, 0.6667, 0.1016], ["Si", 0.0, 0.1667, 0.1016], ["C", 0.1667, 0.6667, 0.1143], ["C", 0.3333, 0.0, 0.1143], ["C", 0.1667, 0.1667, 0.1143], ["C", 0.3333, 0.5, 0.1143], ["C", 0.5, 0.8333, 0.1143], ["C", 0.5, 0.3333, 0.1143], ["C", 0.6667, 0.6667, 0.1143], ["C", 0.8333, 0.0, 0.1143], ["C", 0.6667, 0.1667, 0.1143], ["C", 0.8333, 0.5, 0.1143], ["C", 0.0, 0.8333, 0.1143], ["C", 0.0, 0.3333, 0.1143], ["Si", 0.1667, 0.6667, 0.1524], ["Si", 0.3333, 0.0, 0.1524], ["Si", 0.1667, 0.1667, 0.1524], ["Si", 0.3333, 0.5, 0.1524], ["Si", 0.5, 0.8333, 0.1524], ["Si", 0.5, 0.3333, 0.1524], ["Si", 0.6667, 0.6667, 0.1524], ["Si", 0.8333, 0.0, 0.1524], ["Si", 0.6667, 0.1667, 0.1524], ["Si", 0.8333, 0.5, 0.1524], ["Si", 0.0, 0.8333, 0.1524], ["Si", 0.0, 0.3333, 0.1524], ["C", 1.0, 0.5, 0.165], ["C", 0.1667, 0.8333, 0.165], ["C", 0.0, 0.0, 0.165], ["C", 0.1667, 0.3333, 0.165], ["C", 0.3333, 0.6667, 0.165], ["C", 0.3333, 0.1667, 0.165], ["C", 0.5, 0.5, 0.165], ["C", 0.6667, 0.8333, 0.165], ["C", 0.5, 1.0, 0.165], ["C", 0.6667, 0.3333, 0.165], ["C", 0.8333, 0.6667, 0.165], ["C", 0.8333, 0.1667, 0.165], ["Si", 1.0, 0.5, 0.2032], ["Si", 0.1667, 0.8333, 0.2032], ["Si", 0.0, 0.0, 0.2032], ["Si", 0.1667, 0.3333, 0.2032], ["Si", 0.3333, 0.6667, 0.2032], ["Si", 0.3333, 0.1667, 0.2032], ["Si", 0.5, 0.5, 0.2032], ["Si", 0.6667, 0.8333, 0.2032], ["Si", 0.5, 1.0, 0.2032], ["Si", 0.6667, 0.3333, 0.2032], ["Si", 0.8333, 0.6667, 0.2032], ["Si", 0.8333, 0.1667, 0.2032], ["C", 0.1667, 0.6667, 0.2159], ["C", 0.3333, 0.0, 0.2159], ["C", 0.1667, 0.1667, 0.2159], ["C", 0.3333, 0.5, 0.2159], ["C", 0.5, 0.8333, 0.2159], ["C", 0.5, 0.3333, 0.2159], ["C", 0.6667, 0.6667, 0.2159], ["C", 0.8333, 0.0, 0.2159], ["C", 0.6667, 0.1667, 0.2159], ["C", 0.8333, 0.5, 0.2159], ["C", 0.0, 0.8333, 0.2159], ["C", 0.0, 0.3333, 0.2159], ["H", 0.1667, 0.6667, 0.2375], ["H", 0.3333, 0.0, 0.2375], ["H", 0.1667, 0.1667, 0.2375], ["H", 0.3333, 0.5, 0.2375], ["H", 0.5, 0.8333, 0.2375], ["H", 0.5, 0.3333, 0.2375], ["H", 0.6667, 0.6667, 0.2375], ["H", 0.8333, 0.0, 0.2375], ["H", 0.6667, 0.1667, 0.2375], ["H", 0.8333, 0.5, 0.2375], ["H", 0.0, 0.8333, 0.2375], ["H", 0.0, 0.3333, 0.2375], ["O", 0.1976, 0.3447, 0.9668], ["O", 0.041, 0.8697, 0.9175], ["Nb", 0.152, 0.5128, 0.613], ["O", 0.312, 0.3772, 0.874], ["O", 0.18, 0.0173, 0.7607], ["O", 0.3546, 0.6123, 0.7543], ["O", 0.0659, 0.3364, 0.9095], ["O", 0.7091, 0.5676, 0.7278], ["O", 0.1013, 0.6316, 0.6332], ["O", 0.5454, 0.3464, 0.629], ["O", 0.502, 0.5053, 0.9678], ["Nb", 0.9963, 0.7137, 0.8899], ["O", 0.5774, 0.8982, 0.9225], ["O", 0.3079, 0.9245, 0.7954], ["Nb", 0.966, 0.4277, 0.9242], ["O", 0.5784, 0.0939, 0.6849], ["O", 0.0228, 0.5071, 0.5848], ["O", 0.8523, 0.5673, 0.633], ["O", 0.5173, 0.5244, 0.5873], ["Nb", 0.6932, 0.5199, 0.9411], ["O", 0.8018, 0.1573, 0.9654], ["O", 0.0374, 0.8151, 0.634], ["Nb", 0.6655, 0.0296, 0.6581], ["O", 0.1294, 0.8668, 0.8656], ["O", 0.9105, 0.8759, 0.789], ["O", 0.1638, 0.8555, 0.5851], ["Nb", 0.6841, 0.523, 0.6127], ["O", 0.1343, 0.9951, 0.8253], ["O", 0.8521, 0.5482, 0.9209], ["Nb", 0.1448, 0.0044, 0.9437], ["O", 0.6066, 0.7287, 0.7881], ["Nb", 0.6439, 0.4003, 0.7487], ["Nb", 0.6208, 0.0894, 0.9366], ["Nb", 0.1043, 0.8897, 0.7928], ["O", 0.1178, 0.8232, 0.7109], ["O", 0.7889, 0.2689, 0.9182], ["Nb", 0.2293, 0.0008, 0.7242], ["O", 0.0491, 0.2912, 0.8472], ["Nb", 0.5283, 0.7245, 0.9405], ["Nb", 0.9164, 0.6448, 0.7195], ["O", 0.8554, 0.1643, 0.5851], ["Nb", 0.3391, 0.3641, 0.939], ["O", 0.0031, 0.4869, 0.9622], ["O", 0.3705, 0.6868, 0.9664], ["B", 0.1205, 0.9762, 0.8531], ["O", 0.0084, 0.0051, 0.9668], ["O", 0.0929, 0.0692, 0.8676], ["O", 0.5404, 0.8511, 0.6421], ["Nb", 0.5103, 0.7029, 0.6148], ["Nb", 0.7668, 0.9205, 0.7809], ["O", 0.9283, 0.5506, 0.6929], ["O", 0.7935, 0.0248, 0.6863], ["Nb", 0.1369, 0.2558, 0.8812], ["O", 0.0606, 0.5749, 0.8964], ["O", 0.8653, 0.7928, 0.7009], ["O", 0.978, 0.4208, 0.7986], ["O", 0.0359, 0.3392, 0.6313], ["O", 0.1731, 0.8726, 0.9661], ["O", 0.1538, 0.3404, 0.5869], ["Nb", 0.983, 0.1617, 0.6129], ["O", 0.6385, 0.8226, 0.5861], ["O", 0.546, 0.2176, 0.7732], ["O", 0.7302, 0.4972, 0.7865], ["O", 0.0162, 0.7223, 0.76], ["O", 0.5104, 0.3779, 0.9253], ["O", 0.335, 0.6635, 0.5866], ["Nb", 0.4693, 0.0221, 0.7733], ["O", 0.8575, 0.4636, 0.7464], ["O", 0.6705, 0.3569, 0.9661], ["O", 0.3746, 0.1154, 0.6978], ["O", 0.333, 0.1549, 0.5868], ["B", 0.9965, 0.6704, 0.6341], ["O", 0.201, 0.1822, 0.92], ["O", 0.3704, 0.5362, 0.9245], ["O", 0.5977, 0.2682, 0.7188], ["Nb", 0.8922, 0.9666, 0.7098], ["O", 0.6573, 0.3425, 0.586], ["Nb", 0.4265, 0.548, 0.7775], ["O", 0.3189, 0.1704, 0.9659], ["O", 0.8293, 0.054, 0.6354], ["O", 0.3333, 0.5633, 0.6305], ["O", 0.2471, 0.4055, 0.7981], ["O", 0.092, 0.0744, 0.7121], ["O", 0.6618, 0.8249, 0.9689], ["O", 0.3879, 0.9687, 0.7393], ["O", 0.652, 0.1585, 0.6335], ["O", 0.012, 0.0123, 0.5864], ["Nb", 0.1612, 0.9822, 0.6133], ["O", 0.3398, 0.0374, 0.6309], ["O", 0.8002, 0.9469, 0.7439], ["Nb", 0.9209, 0.5561, 0.784], ["O", 0.4885, 0.1073, 0.9202], ["O", 0.119, 0.1163, 0.6301], ["B", 0.52, 0.1608, 0.7004], ["O", 0.0247, 0.7047, 0.8101], ["O", 0.508, 0.0327, 0.5854], ["Nb", 0.0509, 0.3037, 0.8101], ["O", 0.8443, 0.6521, 0.8706], ["O", 0.9159, 0.1228, 0.7964], ["O", 0.6603, 0.6692, 0.9266], ["O", 0.6362, 0.6511, 0.6312], ["O", 0.8152, 0.6501, 0.5848], ["O", 0.4801, 0.43, 0.7587], ["Nb", 0.511, 0.1688, 0.6121], ["O", 0.5043, 0.0092, 0.9685], ["O", 0.6241, 0.9908, 0.7819], ["O", 0.8189, 0.6581, 0.9683]]}, "structure_after_r2scan": {"lattice_angstrom": [[9.228, 5.328, 0.0], [-9.228, 5.328, 0.0], [0.0, 0.0, 49.563]], "sites_fractional": [["Si", 0.0025, 0.5004, 0.5522], ["Si", 0.1663, 0.8362, 0.5524], ["Si", 0.9994, 0.9997, 0.553], ["Si", 0.1648, 0.3336, 0.5538], ["Si", 0.333, 0.6674, 0.5528], ["Si", 0.333, 0.1651, 0.5539], ["Si", 0.5013, 0.5021, 0.5538], ["Si", 0.6627, 0.8316, 0.553], ["Si", 0.5007, 0.0038, 0.5527], ["Si", 0.6678, 0.334, 0.5529], ["Si", 0.831, 0.6644, 0.5522], ["Si", 0.8358, 0.166, 0.5528], ["C", 0.1678, 0.6692, 0.5404], ["C", 0.3338, 0.0012, 0.5399], ["C", 0.1671, 0.1675, 0.5411], ["C", 0.3333, 0.4997, 0.5411], ["C", 0.4986, 0.8351, 0.5406], ["C", 0.4996, 0.3338, 0.5413], ["C", 0.6656, 0.667, 0.5401], ["C", 0.8317, 0.9974, 0.5407], ["C", 0.6694, 0.1684, 0.5406], ["C", 0.8344, 0.4993, 0.5403], ["C", 0.9978, 0.8328, 0.5404], ["C", 0.0003, 0.3331, 0.5399], ["Si", 0.1672, 0.6674, 0.5021], ["Si", 0.3334, 0.0003, 0.5021], ["Si", 0.167, 0.167, 0.5026], ["Si", 0.3333, 0.4995, 0.5025], ["Si", 0.4994, 0.8336, 0.5023], ["Si", 0.4995, 0.3333, 0.5026], ["Si", 0.6663, 0.6667, 0.5021], ["Si", 0.8329, 0.9991, 0.5023], ["Si", 0.6675, 0.1672, 0.5023], ["Si", 0.8334, 0.4994, 0.5021], ["Si", 0.9993, 0.8333, 0.5022], ["Si", 1.0, 0.333, 0.5021], ["C", 0.1667, 0.5, 0.4895], ["C", 0.3333, 0.8333, 0.4895], ["C", 0.1667, 1.0, 0.4895], ["C", 0.3333, 0.3333, 0.4895], ["C", 0.5, 0.6667, 0.4895], ["C", 0.5, 0.1667, 0.4895], ["C", 0.6667, 0.5, 0.4895], ["C", 0.8333, 0.8333, 0.4895], ["C", 0.6667, 1.0, 0.4895], ["C", 0.8333, 0.3333, 0.4895], ["C", 0.0, 0.6667, 0.4895], ["C", 0.0, 0.1667, 0.4895], ["Si", 0.1667, 0.5, 0.4513], ["Si", 0.3333, 0.8333, 0.4513], ["Si", 0.1667, 1.0, 0.4513], ["Si", 0.3333, 0.3333, 0.4513], ["Si", 0.5, 0.6667, 0.4513], ["Si", 0.5, 0.1667, 0.4513], ["Si", 0.6667, 0.5, 0.4513], ["Si", 0.8333, 0.8333, 0.4513], ["Si", 0.6667, 1.0, 0.4513], ["Si", 0.8333, 0.3333, 0.4513], ["Si", 0.0, 0.6667, 0.4513], ["Si", 0.0, 0.1667, 0.4513], ["C", 0.1667, 0.6667, 0.4386], ["C", 0.3333, 0.0, 0.4386], ["C", 0.1667, 0.1667, 0.4386], ["C", 0.3333, 0.5, 0.4386], ["C", 0.5, 0.8333, 0.4386], ["C", 0.5, 0.3333, 0.4386], ["C", 0.6667, 0.6667, 0.4386], ["C", 0.8333, 0.0, 0.4386], ["C", 0.6667, 0.1667, 0.4386], ["C", 0.8333, 0.5, 0.4386], ["C", 0.0, 0.8333, 0.4386], ["C", 0.0, 0.3333, 0.4386], ["Si", 0.1667, 0.6667, 0.4005], ["Si", 0.3333, 0.0, 0.4005], ["Si", 0.1667, 0.1667, 0.4005], ["Si", 0.3333, 0.5, 0.4005], ["Si", 0.5, 0.8333, 0.4005], ["Si", 0.5, 0.3333, 0.4005], ["Si", 0.6667, 0.6667, 0.4005], ["Si", 0.8333, 0.0, 0.4005], ["Si", 0.6667, 0.1667, 0.4005], ["Si", 0.8333, 0.5, 0.4005], ["Si", 0.0, 0.8333, 0.4005], ["Si", 0.0, 0.3333, 0.4005], ["C", 1.0, 0.5, 0.3879], ["C", 0.1667, 0.8333, 0.3879], ["C", 0.0, 0.0, 0.3879], ["C", 0.1667, 0.3333, 0.3879], ["C", 0.3333, 0.6667, 0.3879], ["C", 0.3333, 0.1667, 0.3879], ["C", 0.5, 0.5, 0.3879], ["C", 0.6667, 0.8333, 0.3879], ["C", 0.5, 1.0, 0.3879], ["C", 0.6667, 0.3333, 0.3879], ["C", 0.8333, 0.6667, 0.3879], ["C", 0.8333, 0.1667, 0.3879], ["Si", 1.0, 0.5, 0.3497], ["Si", 0.1667, 0.8333, 0.3497], ["Si", 0.0, 0.0, 0.3497], ["Si", 0.1667, 0.3333, 0.3497], ["Si", 0.3333, 0.6667, 0.3497], ["Si", 0.3333, 0.1667, 0.3497], ["Si", 0.5, 0.5, 0.3497], ["Si", 0.6667, 0.8333, 0.3497], ["Si", 0.5, 1.0, 0.3497], ["Si", 0.6667, 0.3333, 0.3497], ["Si", 0.8333, 0.6667, 0.3497], ["Si", 0.8333, 0.1667, 0.3497], ["C", 0.1667, 0.6667, 0.337], ["C", 0.3333, 0.0, 0.337], ["C", 0.1667, 0.1667, 0.337], ["C", 0.3333, 0.5, 0.337], ["C", 0.5, 0.8333, 0.337], ["C", 0.5, 0.3333, 0.337], ["C", 0.6667, 0.6667, 0.337], ["C", 0.8333, 0.0, 0.337], ["C", 0.6667, 0.1667, 0.337], ["C", 0.8333, 0.5, 0.337], ["C", 0.0, 0.8333, 0.337], ["C", 0.0, 0.3333, 0.337], ["H", 0.1667, 0.6667, 0.3154], ["H", 0.3333, 0.0, 0.3154], ["H", 0.1667, 0.1667, 0.3154], ["H", 0.3333, 0.5, 0.3154], ["H", 0.5, 0.8333, 0.3154], ["H", 0.5, 0.3333, 0.3154], ["H", 0.6667, 0.6667, 0.3154], ["H", 0.8333, 0.0, 0.3154], ["H", 0.6667, 0.1667, 0.3154], ["H", 0.8333, 0.5, 0.3154], ["H", 0.0, 0.8333, 0.3154], ["H", 0.0, 0.3333, 0.3154], ["Si", 0.0017, 0.4969, 0.9977], ["Si", 0.1724, 0.8361, 0.0005], ["Si", 0.005, 0.9998, 0.9993], ["Si", 0.1716, 0.3343, 0.0001], ["Si", 0.3398, 0.669, 0.9995], ["Si", 0.3351, 0.1684, 0.0001], ["Si", 0.5009, 0.5011, 0.0014], ["Si", 0.6679, 0.8332, 0.0004], ["Si", 0.5048, 0.0032, 0.0018], ["Si", 0.6681, 0.3365, 1.0], ["Si", 0.8331, 0.6654, 0.0008], ["Si", 0.8377, 0.1734, 0.9966], ["C", 0.169, 0.6661, 0.0108], ["C", 0.337, 0.0028, 0.0131], ["C", 0.168, 0.1662, 0.0128], ["C", 0.3353, 0.5018, 0.0131], ["C", 0.503, 0.8354, 0.0133], ["C", 0.5008, 0.334, 0.0129], ["C", 0.6679, 0.6675, 0.0134], ["C", 0.8372, 0.0033, 0.0101], ["C", 0.6718, 0.1709, 0.0122], ["C", 0.8377, 0.5004, 0.0123], ["C", 0.0024, 0.8329, 0.0123], ["C", 0.0036, 0.3339, 0.0116], ["Si", 0.1666, 0.6658, 0.05], ["Si", 0.3339, 0.0008, 0.051], ["Si", 0.1666, 0.1663, 0.0507], ["Si", 0.3334, 0.5003, 0.0509], ["Si", 0.5003, 0.8332, 0.051], ["Si", 0.4998, 0.333, 0.0508], ["Si", 0.6665, 0.6666, 0.0511], ["Si", 0.8344, 0.0013, 0.0498], ["Si", 0.6683, 0.1679, 0.0504], ["Si", 0.8344, 0.4997, 0.0504], ["Si", 0.0003, 0.8333, 0.0506], ["Si", 0.0002, 0.3331, 0.05], ["C", 0.1667, 0.5, 0.0634], ["C", 0.3333, 0.8333, 0.0634], ["C", 0.1667, 1.0, 0.0634], ["C", 0.3333, 0.3333, 0.0634], ["C", 0.5, 0.6667, 0.0634], ["C", 0.5, 0.1667, 0.0634], ["C", 0.6667, 0.5, 0.0634], ["C", 0.8333, 0.8333, 0.0634], ["C", 0.6667, 1.0, 0.0634], ["C", 0.8333, 0.3333, 0.0634], ["C", 0.0, 0.6667, 0.0634], ["C", 0.0, 0.1667, 0.0634], ["Si", 0.1667, 0.5, 0.1016], ["Si", 0.3333, 0.8333, 0.1016], ["Si", 0.1667, 1.0, 0.1016], ["Si", 0.3333, 0.3333, 0.1016], ["Si", 0.5, 0.6667, 0.1016], ["Si", 0.5, 0.1667, 0.1016], ["Si", 0.6667, 0.5, 0.1016], ["Si", 0.8333, 0.8333, 0.1016], ["Si", 0.6667, 1.0, 0.1016], ["Si", 0.8333, 0.3333, 0.1016], ["Si", 0.0, 0.6667, 0.1016], ["Si", 0.0, 0.1667, 0.1016], ["C", 0.1667, 0.6667, 0.1143], ["C", 0.3333, 0.0, 0.1143], ["C", 0.1667, 0.1667, 0.1143], ["C", 0.3333, 0.5, 0.1143], ["C", 0.5, 0.8333, 0.1143], ["C", 0.5, 0.3333, 0.1143], ["C", 0.6667, 0.6667, 0.1143], ["C", 0.8333, 0.0, 0.1143], ["C", 0.6667, 0.1667, 0.1143], ["C", 0.8333, 0.5, 0.1143], ["C", 0.0, 0.8333, 0.1143], ["C", 0.0, 0.3333, 0.1143], ["Si", 0.1667, 0.6667, 0.1524], ["Si", 0.3333, 0.0, 0.1524], ["Si", 0.1667, 0.1667, 0.1524], ["Si", 0.3333, 0.5, 0.1524], ["Si", 0.5, 0.8333, 0.1524], ["Si", 0.5, 0.3333, 0.1524], ["Si", 0.6667, 0.6667, 0.1524], ["Si", 0.8333, 0.0, 0.1524], ["Si", 0.6667, 0.1667, 0.1524], ["Si", 0.8333, 0.5, 0.1524], ["Si", 0.0, 0.8333, 0.1524], ["Si", 0.0, 0.3333, 0.1524], ["C", 1.0, 0.5, 0.165], ["C", 0.1667, 0.8333, 0.165], ["C", 0.0, 0.0, 0.165], ["C", 0.1667, 0.3333, 0.165], ["C", 0.3333, 0.6667, 0.165], ["C", 0.3333, 0.1667, 0.165], ["C", 0.5, 0.5, 0.165], ["C", 0.6667, 0.8333, 0.165], ["C", 0.5, 1.0, 0.165], ["C", 0.6667, 0.3333, 0.165], ["C", 0.8333, 0.6667, 0.165], ["C", 0.8333, 0.1667, 0.165], ["Si", 1.0, 0.5, 0.2032], ["Si", 0.1667, 0.8333, 0.2032], ["Si", 0.0, 0.0, 0.2032], ["Si", 0.1667, 0.3333, 0.2032], ["Si", 0.3333, 0.6667, 0.2032], ["Si", 0.3333, 0.1667, 0.2032], ["Si", 0.5, 0.5, 0.2032], ["Si", 0.6667, 0.8333, 0.2032], ["Si", 0.5, 1.0, 0.2032], ["Si", 0.6667, 0.3333, 0.2032], ["Si", 0.8333, 0.6667, 0.2032], ["Si", 0.8333, 0.1667, 0.2032], ["C", 0.1667, 0.6667, 0.2159], ["C", 0.3333, 0.0, 0.2159], ["C", 0.1667, 0.1667, 0.2159], ["C", 0.3333, 0.5, 0.2159], ["C", 0.5, 0.8333, 0.2159], ["C", 0.5, 0.3333, 0.2159], ["C", 0.6667, 0.6667, 0.2159], ["C", 0.8333, 0.0, 0.2159], ["C", 0.6667, 0.1667, 0.2159], ["C", 0.8333, 0.5, 0.2159], ["C", 0.0, 0.8333, 0.2159], ["C", 0.0, 0.3333, 0.2159], ["H", 0.1667, 0.6667, 0.2375], ["H", 0.3333, 0.0, 0.2375], ["H", 0.1667, 0.1667, 0.2375], ["H", 0.3333, 0.5, 0.2375], ["H", 0.5, 0.8333, 0.2375], ["H", 0.5, 0.3333, 0.2375], ["H", 0.6667, 0.6667, 0.2375], ["H", 0.8333, 0.0, 0.2375], ["H", 0.6667, 0.1667, 0.2375], ["H", 0.8333, 0.5, 0.2375], ["H", 0.0, 0.8333, 0.2375], ["H", 0.0, 0.3333, 0.2375], ["O", 0.193, 0.3358, 0.9673], ["O", 0.0492, 0.8339, 0.9202], ["Nb", 0.1528, 0.5088, 0.6125], ["O", 0.249, 0.3395, 0.8766], ["O", 0.1402, 0.9137, 0.7648], ["O", 0.3069, 0.5015, 0.7616], ["O", 0.9974, 0.2528, 0.9125], ["O", 0.6718, 0.473, 0.7359], ["O", 0.1116, 0.6342, 0.6331], ["O", 0.554, 0.3389, 0.6296], ["O", 0.4985, 0.4999, 0.9678], ["Nb", 0.9984, 0.6597, 0.8956], ["O", 0.536, 0.8702, 0.9211], ["O", 0.2659, 0.8202, 0.7999], ["Nb", 0.917, 0.3556, 0.9322], ["O", 0.5583, 0.0298, 0.6876], ["O", 0.0219, 0.5039, 0.585], ["O", 0.862, 0.5639, 0.6336], ["O", 0.5144, 0.5172, 0.5874], ["Nb", 0.6851, 0.5096, 0.9424], ["O", 0.8394, 0.194, 0.9638], ["O", 0.0414, 0.8146, 0.6337], ["Nb", 0.6602, 0.9895, 0.6596], ["O", 0.1312, 0.8138, 0.8702], ["O", 0.8703, 0.7693, 0.7919], ["O", 0.1632, 0.8528, 0.5851], ["Nb", 0.6941, 0.5142, 0.6131], ["O", 0.0972, 0.9075, 0.8289], ["O", 0.8366, 0.5064, 0.9248], ["Nb", 0.1657, 0.9827, 0.9431], ["O", 0.5655, 0.6221, 0.7925], ["Nb", 0.6008, 0.2984, 0.7554], ["Nb", 0.5582, 0.0532, 0.933], ["Nb", 0.0659, 0.7913, 0.7984], ["O", 0.0743, 0.7207, 0.7163], ["O", 0.7253, 0.2213, 0.9188], ["Nb", 0.1878, 0.9011, 0.7283], ["O", 0.9832, 0.1835, 0.8509], ["Nb", 0.5141, 0.7055, 0.9407], ["Nb", 0.8766, 0.5434, 0.7267], ["O", 0.8522, 0.1598, 0.5857], ["Nb", 0.3315, 0.3455, 0.9403], ["O", 0.9993, 0.4792, 0.9643], ["O", 0.3637, 0.6767, 0.9668], ["B", 0.1085, 0.9138, 0.8577], ["O", 0.0283, 0.9928, 0.9659], ["O", 0.0947, 0.0196, 0.8704], ["O", 0.5385, 0.8264, 0.6406], ["Nb", 0.5092, 0.6776, 0.6126], ["Nb", 0.7251, 0.8126, 0.7843], ["O", 0.8824, 0.4375, 0.7018], ["O", 0.756, 0.9255, 0.6865], ["Nb", 0.0959, 0.1896, 0.8869], ["O", 0.0419, 0.5111, 0.9048], ["O", 0.8205, 0.6868, 0.7053], ["O", 0.9327, 0.3134, 0.803], ["O", 0.0306, 0.336, 0.631], ["O", 0.1885, 0.8595, 0.9675], ["O", 0.1517, 0.3349, 0.5871], ["Nb", 0.9813, 0.1588, 0.6131], ["O", 0.6383, 0.8147, 0.586], ["O", 0.5129, 0.1139, 0.7785], ["O", 0.6887, 0.3959, 0.7936], ["O", 0.9798, 0.613, 0.7653], ["O", 0.5037, 0.3619, 0.9262], ["O", 0.3333, 0.6573, 0.5864], ["Nb", 0.4279, 0.9161, 0.7776], ["O", 0.8104, 0.3558, 0.7536], ["O", 0.6639, 0.3507, 0.9672], ["O", 0.335, 0.0123, 0.7019], ["O", 0.3323, 0.1513, 0.5872], ["B", 0.0058, 0.672, 0.6336], ["O", 0.1946, 0.1628, 0.921], ["O", 0.3598, 0.5159, 0.9251], ["O", 0.5492, 0.1748, 0.7244], ["Nb", 0.8446, 0.8614, 0.712], ["O", 0.662, 0.3358, 0.5865], ["Nb", 0.3813, 0.44, 0.7847], ["O", 0.3255, 0.1682, 0.9666], ["O", 0.8335, 0.051, 0.638], ["O", 0.3312, 0.5441, 0.6293], ["O", 0.2013, 0.2967, 0.8048], ["O", 0.0433, 0.9647, 0.7159], ["O", 0.654, 0.8196, 0.9676], ["O", 0.3483, 0.8683, 0.7437], ["O", 0.6349, 0.1275, 0.6368], ["O", 0.0089, 0.0093, 0.5865], ["Nb", 0.1649, 0.9838, 0.6127], ["O", 0.339, 0.0311, 0.6311], ["O", 0.7571, 0.8401, 0.7468], ["Nb", 0.8785, 0.4515, 0.7905], ["O", 0.3988, 0.0498, 0.9224], ["O", 0.1211, 0.1177, 0.6297], ["B", 0.4832, 0.0731, 0.7043], ["O", 0.9843, 0.6068, 0.8156], ["O", 0.5083, 0.0263, 0.5856], ["Nb", 0.0016, 0.1924, 0.8149], ["O", 0.8507, 0.6018, 0.8751], ["O", 0.8677, 0.0104, 0.8003], ["O", 0.6497, 0.6559, 0.9261], ["O", 0.6411, 0.6391, 0.6311], ["O", 0.8146, 0.6441, 0.5849], ["O", 0.4344, 0.3227, 0.7656], ["Nb", 0.5167, 0.1576, 0.6135], ["O", 0.512, 0.0078, 0.9688], ["O", 0.5769, 0.8764, 0.7846], ["O", 0.814, 0.6527, 0.9683]]}, "definitions": "The barrier for holes is the channel's valence edge less the insulator's, and that for electrons is the insulator's conduction edge less the channel's. By our own rule, the glass's valence edge passes over one filled level for every 20 anions, which in oxides usually puts it 0.2 to 0.7 eV under the highest, and with nitrogen can put it further. Its conduction edge passes over up to as many empty levels that are spread over fewer than ten atoms.", "run_times": ["r²SCAN and HSE06 on the channel's crystal (8 atoms): 8 s on 16 vCPUs (Intel Xeon).", "melt, quench and vibrations of the glass with PET-MAD, 6 runs (102 atoms): 2,247 to 5,126 s each on 4 vCPUs (AMD EPYC).", "r²SCAN relaxation of the glass in the DFT code, 6 runs (102 atoms): 232 to 1,225 s each on 16 vCPUs (AMD EPYC, Intel Xeon).", "levels of the glass in the DFT code, once with HSE06 and twice with dielectric-dependent PBE0, 6 runs (102 atoms): 323 to 608 s each on 16 vCPUs (AMD EPYC, Intel Xeon).", "melt and quench of the insulator on the channel with PET-MAD, 10 runs (275 atoms): 744 to 1,250 s each on 16 vCPUs (AMD EPYC, Intel Xeon).", "r²SCAN relaxation of the stack in the DFT code, 10 runs (371 atoms): 296 to 880 s each on 16 vCPUs (Intel Xeon)."]}